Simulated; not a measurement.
{"formula": "RbInI4", "space_group": "R3c", "property": "refractive index and optical absorption", "method": {"name": "r²SCAN with spin–orbit coupling, by independent particles, with the shift that would give HSE06's gap without the coupling, and without excitons, local fields or phonons", "program": "dft", "known_error": "In our tests it missed 15 measured gaps of compounds of Tl, Pb or Bi by 0.4 eV on average, mostly too low, and eight refractive indices were 4% too high."}, "notes": ["Each transition is smeared by 0.1 eV, which limits how well an onset is placed.", "The onsets share the error of HSE06's gap. In our tests on 31 oxides and halides of Zn, Cd, Ga, In, Ge, Sn or Sb, HSE06's gap was nearly always narrower than the measured one, by 0.55 eV on average.", "The remaining notes are on the crystal's structure and ground state.", "The gap of a halide in r²SCAN+rVV10 is typically 25 to 35% too narrow, by our tests.", "With spin–orbit coupling a gap in r²SCAN+rVV10 is usually too narrow, so it needn't be nearer the real one than the gap without."], "caution": "The crystal's structure or ground state is in some doubt; see the notes after the results.", "values": {"refractive_index_at_long_wavelengths": 1.96, "electronic_permittivity": 3.84, "refractive_index_at_589_nm": 2.05, "refractive_index_at_589_nm_by_polarisation": {"across c": 2.06, "along c": 2.04}, "birefringence_at_long_wavelengths": 0.012, "birefringence_at_589_nm": 0.019, "abbe_number": 13, "onset_of_direct_absorption_at_1_per_μm_eV": 3.22, "onset_above_band_gap_eV": 0.02, "onset_of_direct_absorption_at_10_per_μm_eV": 3.51, "direct_absorption_at_589_nm_per_μm": 0, "efficiency_of_an_ideal_solar_cell_0.5_μm_thick_by_direct_absorption_percent": 2.6}, "structure": {"cell": {"a": 24.139, "c": 9.738}, "sites": [["Rb", "18b", 0.0084, 0.2145, 0], ["In", "18b", 0.0136, 0.1996, 0.5226], ["I", "18b", 0.0392, 0.115, 0.3934], ["I", "18b", 0.0448, 0.4928, 0.3423], ["I", "18b", 0.0607, 0.3876, 1.001], ["I", "18b", 0.1997, 0.4444, 0.3611]], "relaxed_in": "r²SCAN+rVV10", "starting_structure": "a measured one from the Crystallography Open Database"}, "ground_state": {"method": "r²SCAN+rVV10", "program": "dft", "energy_above_hull_meV_per_atom": 0, "magnetic_order": "none"}, "notes_on_the_results": {"notes": ["Every transition is moved up by 0.54 eV, which without the coupling would make the least direct gap 3.47 eV, as in HSE06. The coupling narrows r²SCAN's least direct gap by 0.26 eV, to 2.67 eV, which the shift makes 3.21 eV. It narrows r²SCAN's band gap by 0.26 eV, and the same change turns the 3.47 eV in HSE06 into 3.21 eV.", "The polarisations' onsets lie close together: their spread, from where one reaches 1 per μm to where all do, is 0.08 eV.", "Up to 10 eV, the mean ε₂, smoothed by 0.1 eV, has peaks of 2.5 at 4.0 eV, 5.3 at 6.3 eV and 5.3 at 8.2 eV.", "Without the coupling, by the same functional and shift, absorption would reach 1 per μm at 3.47 eV, which is at its band gap of 3.47 eV; the spread between polarisations would be 0.10 eV; the index at 589 nm would be 2.04; the Abbe number would be 14.3; a film's efficiency would be 1.4%.", "The remaining notes are on the crystal's structure and ground state.", "Learned potentials relaxed some other structures of this formula and put them higher, and DFT didn't calculate them, so one may still be lower.", "The ground state's band edges weren't searched for again with spin–orbit coupling, so its gap with that may be too wide."]}, "run_times": {"this_property": ["r²SCAN single point (36 atoms, 7 k-points): 73 s on 4 vCPUs (Intel Xeon).", "r²SCAN single point (36 atoms, 32 k-points): 98 s on 16 vCPUs (Intel Xeon).", "r²SCAN single point with band energies, 2 runs (36 atoms, 7 k-points): 22 s (bands at 3 k-points) and 1.9 min (bands at 29 k-points) on 16 vCPUs (Intel Xeon).", "HSE06 single point with band energies (36 atoms, 4 k-points, bands at 3 k-points): 6.0 min on 32 vCPUs (Intel Xeon).", "r²SCAN+SOC single point with band energies (36 atoms, 7 k-points, with a search for the band edges over many further k-points): 4.1 min on 16 vCPUs (Intel Xeon).", "r²SCAN+SOC single point with independent-particle optics (36 atoms, 16 k-points, 128-point k-mesh for the optics, 1,072 bands): 62 min on 16 vCPUs (Intel Xeon).", "r²SCAN single point with independent-particle optics, 2 runs (36 atoms, 536 bands): 3.9 min (3×3×3 k-mesh, k·p interpolation between the k-points) and 6.3 min (16 k-points, 128-point k-mesh for the optics) on 16 vCPUs (Intel Xeon).", "Together these used 25 vCPU-hours."]}}